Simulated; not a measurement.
{"formula": "HfTi3O8", "space_group": "P-1", "property": "a calculation that gave no result", "of": {"calculation": "a search for hops corrected by DFT", "settings": {"ion": "O", "by": "vacancy", "directions": 3}}, "method": {"name": "a search for hops corrected by DFT, for the crystal as relaxed in r²SCAN", "program": "UPET 0.3.1, and the DFT code"}, "notes": ["The remaining notes are on the crystal's structure and ground state.", "The gap in r²SCAN is typically 20 to 30% too narrow, by our tests."], "structure": {"cell": {"a": 4.891, "b": 5.16, "c": 9.853, "alpha": 91.16, "beta": 90.99, "gamma": 99.23}, "sites": [["Hf", "2i", 0.2148, 0.2923, 0.228], ["Ti", "2i", 0.2172, 0.2761, 0.7245], ["Ti", "2i", 0.2349, 0.7904, 0.5234], ["Ti", "2i", 0.2372, 0.7901, 0.0265], ["O", "2i", 0.0377, 0.0412, 0.3764], ["O", "2i", 0.0461, 0.0427, 0.8702], ["O", "2i", 0.0598, 0.5562, 0.3781], ["O", "2i", 0.0687, 0.5327, 0.881], ["O", "2i", 0.4231, 0.6312, 0.6524], ["O", "2i", 0.4411, 0.1368, 0.5934], ["O", "2i", 0.4409, 0.6567, 0.1605], ["O", "2i", 0.4441, 0.1448, 0.0863]], "relaxed_in": "r²SCAN", "starting_structure": "an ordered model of a disordered alloy, made by putting other elements into a structure from the Materials Project or the Crystallography Open Database and relaxing it with the learned potential PET-OMat"}, "ground_state": {"method": "r²SCAN", "program": "dft", "energy_above_hull_meV_per_atom": 50, "magnetic_order": "none"}, "notes_on_the_results": {"notes": ["No barrier is given for O by vacancies in all three directions, since one candidate hop's saddle wasn't reached or wasn't sought, and the learned potential's rough energy halfway along it leaves open that this hop gives a lower path. The search ran in the learned potential PET-MAD, in a supercell of 96 atoms that repeats every 10.3 Å, with the crystal's lattice held. The vacancy is made by removing O²⁻, against a uniform background charge. As the potential relaxes it in this supercell, without DFT, the vacancy is lowest at O6. It is 0.21 eV higher at O8; 0.28 eV higher when split, with one O between two empty sites, O4 and O4, that lie 2.47 Å apart (that O has 2 Ti at 1.95 to 2.06 Å and 1 Hf at 2.20 Å); 0.48 eV higher at O5; and 0.51 eV higher at O7. A plain vacancy at O4 isn't stable. In r²SCAN, O6 is the lowest, and O8 is 0.19 eV higher, the split form on O4/O4 is 0.26 eV higher, O5 is 0.47 eV higher, O7 is 0.52 eV higher, O2 is 0.54 eV higher, O1 is 0.54 eV higher and O3 is 0.70 eV higher. Energies are counted from the vacancy's lowest form, and the potential's values, in the same supercell, are in brackets. Those values, all of the potential's other figures below and the lengths of the hops come from structures that the potential relaxed and DFT didn't. The vacancy's hops calculated in r²SCAN are one from O6 to O1, of 2.40 Å, with its saddle at 0.56 eV (0.58); one from O8 to O2, of 2.48 Å, at 0.57 eV (0.61); one from O2 to O1, of 2.47 Å, at 0.67 eV (0.73); one from the split form on O4/O4 to O7, in which 2 atoms move together, by 2.55 and 0.76 Å, at 0.73 eV (0.79); one from O5 to O3, of 2.42 Å, at 0.74 eV (0.79); one from O8 to O8, of 2.37 Å, at 0.81 eV (0.96); one from O6 to O5, of 2.67 Å, at 0.84 eV (0.82); one from O3 to O3, of 2.54 Å along [1 1 −2], at 1.06 eV (1.10); one from the split form on O4/O4 to O3, in which 2 atoms move together, by 2.63 and 0.76 Å, at 1.07 eV (1.18); one from O6 to O1, of 2.86 Å, at 1.07 eV (1.03); one from the split form on O4/O4 to O3, in which 2 atoms move together, by 2.63 and 1.73 Å, at 1.07 eV (1.17); one from O8 to the split form on O4/O4, in which 2 atoms move together, by 2.69 and 0.76 Å, at 1.08 eV (1.07); one from O8 to the split form on O4/O4, in which 2 atoms move together, by 2.69 and 1.73 Å, at 1.08 eV (1.07); one from the split form on O4/O4 to O2, in which 2 atoms move together, by 2.66 and 0.76 Å, at 1.09 eV (1.13); one from the split form on O4/O4 to O2, in which 2 atoms move together, by 2.66 and 1.73 Å, at 1.09 eV (1.16); one from O2 to O2, of 2.64 Å, at 1.11 eV (1.16); one from O6 to O7, of 2.65 Å, at 1.12 eV (1.18); one from the split form on O4/O4 to O2, in which 2 atoms move together, by 2.51 and 1.73 Å, at 1.13 eV (1.25); one from the split form on O4/O4 to O2, in which 2 atoms move together, by 2.51 and 0.76 Å, at 1.13 eV (1.23); one from O6 to O5, of 2.62 Å, at 1.17 eV (1.17); one from O1 to O3, of 2.52 Å along b, at 1.17 eV (1.23); one from O6 to O5, of 2.77 Å along [1 2 −2], at 1.17 eV (1.23); one from O1 to O3, of 2.64 Å along b, at 1.20 eV (1.24); one from O8 to O7, of 2.63 Å, at 1.24 eV (1.22). The potential's own energies, on structures that it relaxed and DFT didn't, give 1.07 eV in this supercell. Taken as they stand, DFT's give a path in all three directions at 1.07 eV. That figure fails a check, so it may be far off, and doesn't count as a value. The path also needs 2 other kinds of hop, with lower saddles, which only the potential calculated. DFT starts each form from the potential's structure, and can relax it into another, so two forms with one energy in DFT may have become the same. The potential's own figures are also in doubt, since the vacancy's forms shift against each other by 0.57 eV between supercells of 96 and 288 atoms. Within one search, any second potential only recalculates the energies, with no atom moved, and its figures aren't given here."]}, "run_times": {"this_calculation": ["The learned potential PET-MAD, relaxations and nudged elastic bands for a vacancy's hops, then single points of the smaller cell in PET-OMat (95 atoms, at least 32 paths, minima and saddles relaxed again with 287 atoms): 44 min on 16 vCPUs (AMD EPYC).", "The learned potential PET-MAD, finite-difference Hessian to precondition DFT's steps, 32 runs (95 atoms): 77 s to 2.3 min each on 4 vCPUs, summing to 56 min.", "r²SCAN single point, 66 runs (95 atoms, 1 k-point, charged cell): 21 to 37 s each on 4 vCPUs (AMD EPYC), summing to 32 min.", "Together these used 18 vCPU-hours."]}}